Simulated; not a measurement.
{"formula": "YbIn3", "space_group": "Pm-3m", "property": "relaxed structure and ground state", "method": {"name": "SCAN", "program": "VASP 6.6.1", "in_general": "The crystal is relaxed with density functional theory in VASP, a plane-wave PAW code, using SCAN, a meta-GGA functional, with spin. DFT starts from a learned potential's guess (PET-MAD or PET-OMat) where that lies near the starting structure, and from the starting structure too where the guess goes far. A few collinear magnetic orders are tried wherever a moment survives, and the relaxation keeps the starting symmetry unless such an order lowers it. All this is at 0 K, for perfectly ordered crystals, without zero-point energy, spin–orbit coupling, a Hubbard U or long-range dispersion forces. VASP gives the energies, forces and stresses, and our own optimiser moves the atoms and the cell, with the stress corrected for the finite cutoff."}, "notes": ["Yb's 4f electrons are in the valence. Functionals often place such levels poorly, and we haven't tested SCAN on them."], "values": {"volume_Å3_per_atom": 23.89, "density_g_per_cm3": 8.99, "formation_energy_eV_per_atom": -0.522, "band_gap_eV": 0.0, "magnetic_order": "none"}, "structure": {"cell": {"a": 4.572}, "sites": [["Yb", "1a", 0, 0, 0], ["In", "3c", 0, 0.5, 0.5]], "relaxed_in": "SCAN", "starting_structure": "a measured one from the Crystallography Open Database", "before_relaxation": {"space_group": "Pm-3m", "cell": {"a": 4.611}, "sites": [["Yb", "1a", 0, 0, 0], ["In", "3c", 0, 0.5, 0.5]]}}, "measured": ["Measured at an unlisted temperature: a = 4.611 Å (Buschow et al., Journal of Chemical Physics 50, 137, 1969; COD 1537967). The relaxed volume is 2.5% smaller."], "notes_on_the_results": {"notes": ["Relaxed YbIn₃: space group Pm-3m, 4 atoms in the primitive cell, 23.89 Å³ per atom, 8.99 g/cm³", "Neighbours: Yb has 12 In at 3.23 Å [cuboctahedron]. In has 4 Yb at 3.23 Å and 8 In at 3.23 Å [cuboctahedron].", "Formation energy: −0.522 eV per atom, from fcc Yb (space group Fm-3m) and tetragonal In (space group I4/mmm).", "Magnetism: no moments survive from a start with parallel spins. The first, coarse run had moments, which died in the relaxation.", "Band gap (SCAN): none, so it is a metal. The density of states at the Fermi level, averaged over about 0.1 eV, is 0.38 per eV per atom."]}, "run_times": {"this_calculation": ["VASP, SCAN single point (4 atoms, 54 k-points, spin-polarised, light settings): 2.7 min on 4 vCPUs (AMD EPYC).", "The learned potential PET-OMat, finite-difference Hessian to precondition DFT's relaxation, 3 runs (4 atoms): 6 to 16 s each on 4 vCPUs, summing to 31 s.", "VASP, SCAN relaxation, 2 runs (4 atoms, 256 k-points, spin-polarised): 44 min (5 steps) and 52 min (7 steps) on 4 vCPUs (AMD EPYC).", "VASP, SCAN relaxation (4 atoms, 1,372 k-points, 3 steps): 11 min on 16 vCPUs (Intel Xeon).", "VASP, SCAN single point with band energies (4 atoms, 500 k-points, bands at 55 k-points): 6.7 min on 4 vCPUs (AMD EPYC).", "Together these used 10 vCPU-hours."]}}